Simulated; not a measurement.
{"formula": "ZrI3", "space_group": "Pmmn", "property": "relaxed structure and ground state", "method": {"name": "vdW-DF2", "program": "VASP 6.6.1", "in_general": "The crystal is relaxed with density functional theory in VASP, a plane-wave PAW code, using vdW-DF2, a nonlocal van der Waals functional, with spin. DFT starts from a learned potential's guess (PET-MAD or PET-OMat) where that lies near the starting structure, and from the starting structure too where the guess goes far. A few collinear magnetic orders are tried wherever a moment survives, and the relaxation keeps the starting symmetry unless such an order lowers it. All this is at 0 K, for perfectly ordered crystals, without zero-point energy, spin–orbit coupling or a Hubbard U. VASP gives the energies, forces and stresses, and our own optimiser moves the atoms and the cell, with the stress corrected for the finite cutoff.", "caveats": ["Spin–orbit coupling, which is left out, may narrow or close this gap. In our tests on 207 iodides, pooled over methods from PBE and r²SCAN to hybrids and G₀W₀, it took 0.2 eV off the gap in the median, and up to 0.5.", "An early structure has it in P6₃/mcm. This is the later one, in Pmmn, with Zr in pairs."]}, "structure": {"origin_choice": 2, "cell": {"a": 6.882, "b": 13.136, "c": 7.595}, "sites": [["Zr", "4f", 0.0213, 0.25, 0.2459], ["I", "2a", 0.25, 0.25, 0.9166], ["I", "2b", 0.25, 0.75, 0.4373], ["I", "4e", 0.25, 0.0851, 0.4112], ["I", "4e", 0.25, 0.5914, 0.9118]], "relaxed_in": "vdW-DF2", "starting_structure": "a calculated one from the Materials Project", "before_relaxation": {"space_group": "Pmmn", "origin_choice": 2, "cell": {"a": 6.68, "b": 13.194, "c": 7.6}, "sites": [["Zr", "4f", 0.0178, 0.25, 0.2469], ["I", "2a", 0.25, 0.25, 0.9266], ["I", "2b", 0.25, 0.75, 0.4424], ["I", "4e", 0.25, 0.0904, 0.4076], ["I", "4e", 0.25, 0.595, 0.9081]]}}, "values": {"volume_Å3_per_atom": 42.91, "density_g_per_cm3": 4.57, "formation_energy_eV_per_atom": -0.972, "band_gap_eV": 0.29, "least_direct_gap_eV": 0.35, "magnetic_order": "none"}, "notes_on_the_results": {"notes": ["Relaxed ZrI₃: space group Pmmn, 16 atoms in the primitive cell, 42.91 Å³ per atom, 4.57 g/cm³", "Neighbours: Zr has 6 I (3 at 2.96, 2 at 3.04 and 1 at 3.05 Å) and 2 Zr at 3.15 and 3.73 Å [ZrI₆ octahedron, angles 86 to 94°]. I1 has 2 Zr at 2.96 Å (64° apart). I2 has 2 Zr at 3.05 Å (76° apart). I3 has 2 Zr at 2.96 Å (64° apart). I4 has 2 Zr at 3.04 Å (76° apart).", "The strongest bonds, judged by their lengths, form chains, and the shortest contact between those is I–I at 4.32 Å.", "Formation energy: −0.972 eV per atom, from hcp Zr (space group P6_3/mmc) and solid I₂ (space group Cmce).", "Magnetism: no moments. No lower state came from starting with parallel or opposed spins.", "Band gap (vdW-DF2): 0.29 eV, indirect, from the zone-boundary point k = (0.5, 0.5, 0.5) to the zone-boundary point k = (0, 0.5, 0.5). The least direct gap is 0.35 eV, at the zone-boundary point k = (0.5, 0.5, 0.5). Spin–orbit coupling, which is left out, may narrow or close this gap. In our tests on 207 iodides, pooled over methods from PBE and r²SCAN to hybrids and G₀W₀, it took 0.2 eV off the gap in the median, and up to 0.5. Here k is in the reciprocal axes of the conventional cell."]}, "run_times": {"this_calculation": ["The learned potential PET-MAD, first guess at the structure, which DFT may not use (16 atoms): 13 s on 4 vCPUs (AMD EPYC).", "VASP, vdW-DF2 single point, 4 runs (16 atoms): from 83 s (8 k-points, spin-polarised, light settings) to 3.1 min (32 k-points) on 32 vCPUs, summing to 8.1 min.", "The learned potential PET-OMat, finite-difference Hessian to precondition DFT's relaxation, 2 runs (16 atoms): 10 to 11 s each on 4 vCPUs (Intel Xeon).", "VASP, vdW-DF2 relaxation, 2 runs (16 atoms): 7.0 min (36 k-points, 3 steps) and 8.8 min (18 k-points, 6 steps) on 32 vCPUs.", "VASP, vdW-DF2 single point with band energies (16 atoms, 36 k-points, bands at 113 k-points): 4.5 min on 32 vCPUs (AMD EPYC).", "Together these used 15 vCPU-hours."]}}